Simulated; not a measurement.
{"formula": "BaTb2PdO5", "space_group": "P4/mbm", "property": "infrared spectrum", "method": {"name": "r²SCAN, from the harmonic vibrations at Γ and the Born charges", "program": "our DFT code", "known_error": "In our tests of r²SCAN on 200 measured infrared and Raman lines of 41 crystals, half of the frequencies were within 1.6% and nine in ten within 7%, soft ones worst, but no intensity was compared with a measurement; none of those tests used our PAW files with 4f in the core."}, "notes": ["By symmetry, the optical modes are 3A1g + 2B1g + 3B2g + 4Eg, seen in Raman spectra alone; 5A2u + 10Eu, seen in infrared spectra alone; and 3A1u + 2A2g + 4B1u + B2u, seen in neither.", "Only a few kinds of bond are examined in naming a mode's motion, so it may also stretch others.", "The lines are at their harmonic, transverse frequencies. Stability away from Γ wasn't calculated. Intensities are areas, averaged over directions and for a mole of the formula as it's written. A relative one has the largest as 100, and is null where symmetry forbids the line. Brackets give the direction of the field that is absorbed. Only the main shares of the kinetic energy are given.", "The remaining notes are on the crystal's structure and ground state.", "Tb is calculated as trivalent, with its 4f electrons held in the core, so their moment and levels are left out. Its PAW file is pslibrary's, regenerated with an added f projector that was set by agreement with VASP.", "Tb's filled 4f level can really lie above the anions' bands, and narrow the gap greatly.", "The gap in r²SCAN is usually too narrow, unless a real 4f level lies inside it."], "caution": "Some of these results are doubtful; see the notes after them.", "values": {"infrared_active_lines": 15, "strongest_line_cm-1": 602, "its_intensity_km_per_mol": 1410, "total_intensity_km_per_mol": 6917, "highest_polar_longitudinal_frequency_cm-1": 707, "lines": [{"frequency_cm-1": 75, "symmetry": "B1g", "relative_intensity": null, "raman_active": true, "kinetic_energy": "Tb 100%"}, {"frequency_cm-1": 88, "symmetry": "A1u", "relative_intensity": null, "raman_active": false, "kinetic_energy": "Ba 100%"}, {"frequency_cm-1": 93, "symmetry": "Eu (⊥ c)", "relative_intensity": 1, "raman_active": false, "kinetic_energy": "Ba 78%"}, {"frequency_cm-1": 93, "symmetry": "A2u (∥ c)", "relative_intensity": 15, "raman_active": false, "kinetic_energy": "Ba 73%"}, {"frequency_cm-1": 100, "symmetry": "Eu (⊥ c)", "relative_intensity": 0, "raman_active": false, "kinetic_energy": "Ba 72%, Tb 27%"}, {"frequency_cm-1": 113, "symmetry": "B1u", "relative_intensity": null, "raman_active": false, "kinetic_energy": "Tb 98%"}, {"frequency_cm-1": 115, "symmetry": "Eg", "relative_intensity": null, "raman_active": true, "kinetic_energy": "Tb 86%"}, {"frequency_cm-1": 135, "symmetry": "Eu (⊥ c)", "relative_intensity": 52, "raman_active": false, "kinetic_energy": "Pd 49%, Ba 19%, Tb 17%"}, {"frequency_cm-1": 140, "symmetry": "A1u", "relative_intensity": null, "raman_active": false, "kinetic_energy": "O 100%"}, {"frequency_cm-1": 147, "symmetry": "Eu (⊥ c)", "relative_intensity": 2, "raman_active": false, "kinetic_energy": "Tb 66%, Pd 27%"}, {"frequency_cm-1": 154, "symmetry": "A1g", "relative_intensity": null, "raman_active": true, "kinetic_energy": "Tb 100%"}, {"frequency_cm-1": 158, "symmetry": "A2g", "relative_intensity": null, "raman_active": false, "kinetic_energy": "Tb 87%"}, {"frequency_cm-1": 165, "symmetry": "Eg", "relative_intensity": null, "raman_active": true, "kinetic_energy": "O 87%"}, {"frequency_cm-1": 172, "symmetry": "B1u", "relative_intensity": null, "raman_active": false, "kinetic_energy": "Pd 71%, O 27%"}, {"frequency_cm-1": 192, "symmetry": "Eu (⊥ c)", "relative_intensity": 26, "raman_active": false, "kinetic_energy": "Pd 44%, Tb 29%, O 20%"}, {"frequency_cm-1": 206, "symmetry": "A2u (∥ c)", "relative_intensity": 12, "raman_active": false, "kinetic_energy": "Pd 36%, Tb 33%, O 28%"}, {"frequency_cm-1": 227, "symmetry": "B2g", "relative_intensity": null, "raman_active": true, "kinetic_energy": "Tb 98%"}, {"frequency_cm-1": 229, "symmetry": "Eu (⊥ c)", "relative_intensity": 93, "raman_active": false, "kinetic_energy": "O 77%, Pd 20%"}, {"frequency_cm-1": 237, "symmetry": "B1g", "relative_intensity": null, "raman_active": true, "kinetic_energy": "O 100%"}, {"frequency_cm-1": 244, "symmetry": "B2u", "relative_intensity": null, "raman_active": false, "kinetic_energy": "O 100%"}, {"frequency_cm-1": 259, "symmetry": "Eg", "relative_intensity": null, "raman_active": true, "kinetic_energy": "O 100%"}, {"frequency_cm-1": 288, "symmetry": "A2u (∥ c)", "relative_intensity": 39, "raman_active": false, "kinetic_energy": "O 84%"}, {"frequency_cm-1": 305, "symmetry": "A2g", "relative_intensity": null, "raman_active": false, "kinetic_energy": "O 87%"}, {"frequency_cm-1": 323, "symmetry": "Eu (⊥ c)", "relative_intensity": 3, "raman_active": false, "kinetic_energy": "O 89%"}, {"frequency_cm-1": 344, "symmetry": "Eu (⊥ c)", "relative_intensity": 50, "raman_active": false, "kinetic_energy": "O 91%"}, {"frequency_cm-1": 368, "symmetry": "A2u (∥ c)", "relative_intensity": 34, "raman_active": false, "kinetic_energy": "O 76%, Pd 24%"}, {"frequency_cm-1": 368, "symmetry": "B1u", "relative_intensity": null, "raman_active": false, "kinetic_energy": "O 85%, Pd 15%"}, {"frequency_cm-1": 370, "symmetry": "A1u", "relative_intensity": null, "raman_active": false, "kinetic_energy": "O 100%"}, {"frequency_cm-1": 392, "symmetry": "A1g", "relative_intensity": null, "raman_active": true, "kinetic_energy": "O 100%"}, {"frequency_cm-1": 400, "symmetry": "B2g", "relative_intensity": null, "raman_active": true, "kinetic_energy": "O 99%"}, {"frequency_cm-1": 439, "symmetry": "Eu (⊥ c)", "relative_intensity": 1, "raman_active": false, "kinetic_energy": "O 98%"}, {"frequency_cm-1": 591, "symmetry": "B1u", "relative_intensity": null, "raman_active": false, "kinetic_energy": "O 87%", "motion": "stretches Pd–O"}, {"frequency_cm-1": 602, "symmetry": "A2u (∥ c)", "relative_intensity": 100, "raman_active": false, "kinetic_energy": "O 90%", "motion": "stretches Pd–O"}, {"frequency_cm-1": 617, "symmetry": "Eg", "relative_intensity": null, "raman_active": true, "kinetic_energy": "O 100%", "motion": "stretches Pd–O"}, {"frequency_cm-1": 666, "symmetry": "Eu (⊥ c)", "relative_intensity": 60, "raman_active": false, "kinetic_energy": "O 91%", "motion": "stretches Pd–O"}, {"frequency_cm-1": 700, "symmetry": "A1g", "relative_intensity": null, "raman_active": true, "kinetic_energy": "O 100%", "motion": "stretches Pd–O"}, {"frequency_cm-1": 712, "symmetry": "B2g", "relative_intensity": null, "raman_active": true, "kinetic_energy": "O 99%", "motion": "stretches Pd–O"}]}, "structure": {"cell": {"a": 6.547, "c": 5.864}, "sites": [["Ba", "2a", 0, 0, 0], ["Tb", "4h", 0.1729, 0.6729, 0.5], ["Pd", "2d", 0, 0.5, 0], ["O", "2b", 0, 0, 0.5], ["O", "8k", 0.3592, 0.8592, 0.2577]], "relaxed_in": "r²SCAN", "starting_structure": "a measured one from the Crystallography Open Database"}, "ground_state": {"method": "r²SCAN", "program": "our DFT code", "energy_above_hull_meV_per_atom": 0, "magnetic_order_without_4f_moments": "none"}, "notes_on_the_results": {"notes": ["The second strongest line, at 229 cm⁻¹, is 93% as strong as the strongest, so a small error could make them change places.", "The Born charges, as means over directions and each element's atoms, are 2.84 for Ba, 4.18 for Tb, 1.12 for Pd and −2.46 for O. A line's dipole needn't follow from the mean Born charges, since their principal values run from −0.64 to 2.66 for Pd and from −3.46 to −1.85 for O."]}, "run_times": {"this_property": ["Our DFT code, r²SCAN DFPT Γ-point phonons, permittivity and Born charges with their ground state (18 atoms, 54 k-points, 96-point k-mesh for the field's response in a reduced basis): 4.2 min on 16 vCPUs (AMD EPYC)."]}}